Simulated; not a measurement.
{"formula": "Be2GeSiP4", "space_group": "I-4", "property": "band gap under pressure", "method": {"name": "r²SCAN, from cells of slightly less and more volume with the shape and atoms relaxed, at 0 K", "program": "dft", "known_error": "In our tests of r²SCAN on nine mostly stiff crystals without moments, the gap's dE/d ln V was on average 1.0 eV from the measured one and its dE/dP 7 meV per GPa, though a soft crystal's error per GPa can be many times that."}, "values": {"gap_slope_with_pressure_meV_per_GPa": -18.3, "gap_slope_with_log_volume_eV": 1.75, "least_direct_gap_slope_with_log_volume_eV": 2.42, "hydrostatic_bulk_modulus_GPa": 95.4}, "structure": {"cell": {"a": 5.151, "c": 10.295}, "sites": [["Be", "2a", 0, 0, 0], ["Be", "2c", 0, 0.5, 0.25], ["Ge", "2b", 0, 0, 0.5], ["Si", "2d", 0, 0.5, 0.75], ["P", "8g", 0.2306, 0.2437, 0.1274]], "relaxed_in": "r²SCAN", "starting_structure": "a calculated one from the Open Quantum Materials Database"}, "ground_state": {"method": "r²SCAN", "program": "dft", "energy_above_hull_meV_per_atom": 0, "band_gap_eV": 1.09, "magnetic_order": "none"}, "notes_on_the_results": {"notes": ["With 2% less and more volume (steps of 0.02 in ln V), and the shape and atoms relaxed, the pressure changes by +1.98 and −1.83 GPa, which is a bulk modulus of 95.4 GPa. Each 1% of volume changes a by 0.34% and c by 0.32%.", "The r²SCAN gap changes by −36 meV when squeezed and by +34 meV when stretched, so dE/d ln V is 1.75 eV and dE/dP is −18.3 meV per GPa.", "The least direct gap changes by −49 meV when squeezed and by +47 meV when stretched, so its dE/d ln V is 2.42 eV and its dE/dP is −25.4 meV per GPa.", "The remaining notes are on the crystal's structure and ground state.", "At its size, the gap in r²SCAN is typically 20 to 40% too narrow, by our tests, and can be under half the real one."]}, "run_times": {"this_property": ["r²SCAN relaxation in a fixed cell, 5 runs (8 atoms, 245 k-points): from 4 s (1 step) to 7 s (2 steps) on 16 vCPUs, summing to 27 s.", "r²SCAN single point with band energies, 3 runs (8 atoms, 75 k-points, bands at 25 k-points): 6 to 7 s each on 4 vCPUs (Intel Xeon), summing to 20 s.", "Together these used 8.5 vCPU-minutes."]}}